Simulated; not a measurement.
{"formula": "YNbO4", "space_group": "C2/c", "property": "point defect", "of": {"defect": "interstitial Y"}, "method": {"name": "r²SCAN supercell at one k-point, searched from several starting structures in PBEsol, corrected for its size, and set against HSE06's band edges", "program": "VASP 6.6.1, with our DFT code for the band edges and the permittivity, and pydefect 0.10.1 for the correction", "known_error": "This sort of defect wasn't checked systematically, but donors' levels deeper than 0.1 eV were 0.4 eV from measured ones on average, and anion vacancies' 0.6 eV; formation energies were 0.5 eV off for Schottky and Frenkel pairs, nearly all in halides, and a like calculation of neutral oxygen vacancies was 0.8 eV off."}, "notes": ["Charges from +3 to −3 were calculated, in a supercell of 60 atoms whose images lie 9.8 Å apart. There, at one mean-value k-point, away from Γ, VASP relaxed 14 defect structures with PBEsol, and then, with r²SCAN, the best at each charge that the defect held. A relaxation stops, often at its first step in the second functional, once it is predicted to gain under 4 meV more in the first or 8 meV in the second, and that gain is counted. One that runs out of steps may have up to 50 meV left. The size correction (after Kumagai and Oba) uses a static permittivity of 13 to 30 by axis.", "The remaining notes are on the crystal's structure and ground state.", "In a wide-gap oxide of Ti, V, Nb, Ta, Mo or W, the gap in r²SCAN is typically 0 to 15% below the measured edge of absorption, by our tests."], "values": {"host_band_gap_eV": 5.24, "stable_charges": [3, 2, 1, 0, -2, -3], "further_charges_may_be_stable": true, "transition_levels": [{"charges": "+3/+2", "above_valence_band_eV": 3.4, "below_conduction_band_eV": 1.84}, {"charges": "+2/+1", "above_valence_band_eV": 3.78, "below_conduction_band_eV": 1.46}, {"charges": "+1/0", "above_valence_band_eV": 4.06, "below_conduction_band_eV": 1.18}, {"charges": "0/-2", "above_valence_band_eV": 4.59, "below_conduction_band_eV": 0.65}, {"charges": "-2/-3", "above_valence_band_eV": 4.81, "below_conduction_band_eV": 0.43}], "formation_energy_with_fermi_level_at_valence_band_top_eV": {"+3": -5.73, "+2": -2.34, "+1": 1.44, "0": 5.5, "-1": 10.2, "-2": 14.69, "-3": 19.5}, "formation_energy_with_fermi_level_in_mid_gap_eV": 2.13, "growth_for_these_energies": {"favours_the_defect": "most", "chemical_potentials_from_elements_at_0_K_eV": {"Y": -3.17}, "in_equilibrium_with": ["solid Y₁₁Nb₃O₂₄ (structure by analogy)", "solid YNb₃O₆ from our own calculations"]}, "opposite_growth": {"chemical_potentials_from_elements_at_0_K_eV": {"Y": -9.02}, "in_equilibrium_with": ["O₂ gas at 1000 K and 1 bar", "solid Nb₂O₅ from the Materials Project"], "adds_to_formation_energy_eV": 5.85}, "unpaired_electrons": {"+3": 0, "+2": 1, "+1": 0, "0": 1, "-2": 1, "-3": 0}, "capture_of_a_carrier": {"charge_before": 2, "captures": "hole", "zero_phonon_line_eV": 3.39, "relaxation_energy_eV": 0.5, "mean_phonon_energy_meV": 66, "huang_rhys_factor": 7.5, "classical_barrier_to_nonradiative_capture_eV": 4.24, "emission_peak_if_radiative_eV": 2.9, "emission_width_at_300_K_eV": 0.46}}, "structure": {"cell": {"a": 7.084, "b": 10.985, "c": 5.093, "beta": 131.81}, "sites": [["Y", "4e", 0, 0.1285, 0.25], ["Nb", "4e", 0, 0.6081, 0.25], ["O", "8f", 0.1604, 0.2896, 0.6617], ["O", "8f", 0.2469, 0.4675, 0.2017]], "relaxed_in": "r²SCAN", "starting_structure": "a measured one from the Crystallography Open Database"}, "ground_state": {"method": "r²SCAN", "program": "our DFT code", "energy_above_hull_meV_per_atom": 0, "magnetic_order": "none"}, "notes_on_the_results": {"notes": ["Aligned by the mean electrostatic potential, HSE06's valence-band top lies 0.71 eV below r²SCAN's, and its conduction-band bottom 0.43 eV above r²SCAN's, whose gap is 4.10 eV with the supercell's settings. Unless it is said below, a deep level stays put while those edges move, so its depth changes by that edge's shift.", "The level (0/−2) takes more than one electron at once, but there the charge −1 lies 0.10 eV higher, so near that a negative U isn't shown.", "At a charge of +3, it has 6 O at 2.15 to 2.25 Å. At a charge of +2, with one unpaired electron and 69% of the atoms' spin on two Nb and one Y, it has 6 O at 2.17 to 2.30 Å. At a charge of +1, it has 8 O at 2.20 to 2.64 Å. At a charge of 0, with one unpaired electron and 73% of the atoms' spin on one Nb, it has 8 O at 2.25 to 2.71 Å. At a charge of −2, with one unpaired electron and 66% of the atoms' spin on one Nb, it has 6 O at 2.21 to 2.27 Å.", "From its element at 0 K, whatever else that would form, it costs 3.17 eV less.", "At a charge of +2 the defect can capture a hole from the valence-band top, which frees 3.39 eV. The atoms then move, by 2.1 amu^½ Å in mass-weighted distance, and give 0.50 eV to phonons, so the emission peaks at 2.90 eV. Of that relaxation, 0.28 eV is the correction for the cell's size, mostly for the ions' polarisation beyond it. The motion and its forces are only those within the cell. By the forces that set off that motion, the phonons' mean energy is 66 meV, and so the Huang–Rhys factor is 7.5. That makes the band 0.43 eV wide at half its height in the cold, and 0.46 eV at 300 K. The two states' parabolas cross 4.2 eV up, which is the classical barrier to capture without light. Any error in HSE06's gap passes into these energies. Stiff modes rule the phonons' mean energy, so the Huang–Rhys factor is a lower bound. The hole is taken from its band's edge, though by this method it first traps itself in this crystal, by 0.35 eV, which would lower the zero-phonon line by as much. In our tests in GaN, this method's emission peaks were 0.15 to 0.9 eV too low.", "O₂ is taken as no richer than at 1000 K and 1 bar, and all else is at 0 K. With the Fermi level less than 1.91 eV above the valence-band top its energy is below zero, so it would form until it had pushed the Fermi level back.", "The size correction reaches 1.7 eV, so the energy at a charge of +3 is less sure. By this method, the last electron at a charge of −2 and −3 is bound hardly more deeply, if at all, than one that traps itself in the perfect crystal, which gains 0.65 eV with its self-interaction avoided. So it may belong or pass to the host, and those charges may not be stable. Its structure at a charge of −3 isn't described here, and may differ by bonds that are broken or made. Each charge's spin was chosen in PBEsol, at a k-point that splits degenerate levels, so a higher one may be the true one. Only its likeliest places were calculated, so a lower one may have been missed. Only the nearest neighbours are listed, so longer bonds may be left out. Where Y has a partly filled d shell, its levels are less sure, since r²SCAN misplaces such a shell. In such a compound of Nb, HSE06's gap may be too wide as well as too narrow, and the levels' depths err with it. The edges' error also passes into the formation energies of charged states, and of those with a shallow or localised carrier."]}, "run_times": {"this_property": ["Our DFT code, r²SCAN single point (12 atoms, 75 k-points): 4 s on 4 vCPUs (Intel Xeon).", "Our DFT code, HSE06 single point with band energies (12 atoms, 45 k-points, bands at 6 k-points): 35 s on 16 vCPUs (Intel Xeon).", "Our DFT code, r²SCAN single point with band energies (12 atoms, 128 k-points, bands at 4 k-points): 9 s on 4 vCPUs (Intel Xeon).", "Our DFT code, r²SCAN DFPT Γ-point phonons, permittivity and Born charges with their ground state (12 atoms, 75 k-points): 2.4 min on 16 vCPUs (Intel Xeon).", "pydefect, finite-size charge corrections, 21 runs: 2 to 3 s each on 4 vCPUs (AMD EPYC), summing to 45 s.", "Its runs, timed or not, include those on the perfect crystal, and any on an element, but not those behind its hull of competing phases."]}}